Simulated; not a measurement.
{"defect": "a dangling bond on Si, backed by three Si (a centre of the Pb family)", "passivant": "H", "place": "1.0 Å into the Si₀.₇₅Ge₀.₂₅ from interface 1, strained Si₀.₇₅Ge₀.₂₅(110) under SiO₂", "stack": "SiO₂ on strained Si₀.₇₅Ge₀.₂₅(110)", "series": ["one dangling bond's passivants (at H121, a dangling bond on Si, backed by three Si (a centre of the Pb family)) in a stack of SiO₂ on strained Si₀.₇₅Ge₀.₂₅(110), by the passivant", "H on the dangling bonds in a stack of SiO₂ on strained Si₀.₇₅Ge₀.₂₅(110)"], "model": "The clean cell has 231 atoms and is 10.9 × 11.5 Å in the plane. It repeats 19 Å of Si₀.₇₅Ge₀.₂₅ and 12 Å of amorphous SiO₂, with no vacuum. In the plane the Si₀.₇₅Ge₀.₂₅ has r²SCAN's lattice constant of Si (a = 5.444 Å). The alloy has its share of Ge in each plane, at random, but its atoms that bond to the film's anions are all Si, and so are those that bear H. Its band edges are those of a 16-atom cell, which in r²SCAN lay within 0.06 eV (about 10% of the gap) of the mean of six random 64-atom ones. The film is one small, fully bonded network of about 2.3 g/cm³, which stands in for the glass. The channel's atoms with one, two and three bonds to O number 10, 1 and 0 at interface 1, and 10, 0 and 0 at interface 2. The cell has the bonds of a model of SiO₂ on Si(110). That is one of 48 networks that were annealed by switching bonds under a model of springs, with six H atoms on chosen sorts of site. The learned potential PET-MAD relaxed the lowest, and r²SCAN chose among eight for a low energy, a clean gap, a small field in the channel and a usual density. The cell was aged until 47 anneals and pushes with PET-MAD proposed nothing that r²SCAN put 0.01 eV lower. r²SCAN then relaxed its atoms and its period. A real interface has many local structures, and this is only one.", "method": "Plane-wave PAW DFT in our DFT code, with waves that fade out about a cutoff of 510 eV and end at 561, the one k-point (¼, ¼, ¼) and 0.01 eV of Gaussian smearing. The meta-GGA r²SCAN and the screened hybrid HSE06 each relaxed all the atoms, at a fixed lattice. The learned potential PET-MAD, which knows no charge, relaxed 10 starts of the bare defect and 12 with the passivant, and proposed their forms. Rough neutral single points, and then the relaxed states' orbitals, suggested which charges could be stable with the Fermi level between about -1.6 and 2.5 eV on HSE06's scale below. No charge past ±4 was tried, nor past ±2 in a cell that differs from the clean one only by an O atom or an added H. r²SCAN relaxed the likeliest forms, and any that were built by rule, with the charge +1, 0 or −1 when bare and 0 with the passivant. In each charge that the passivated one held, it also relaxed any new form among the lowest two that another learned potential found from those forms and 32 or more distortions. HSE06 relaxed the lowest of them, and further starts. Each charge's lowest state was then solved again with a free spin and a search for lower electronic states. A charge counts only if it stays at the defect, and its periodic images are removed by this study's own solution of Komsa and Pasquarello's model for layered dielectrics. The single points are only of the charges that HSE06 holds. So small a cell can't show a shallow level. A layer's band edges are calculated apart, in the same functional on a k-mesh, and lined up by the potential at its inner atoms. They are the bulk material's, and lack a thin layer's confinement, though a monolayer's are those of the lone sheet. A crystal's have r²SCAN's shift from spin–orbit coupling, which nothing else has, and a glass's lie in the tails of its bands. No energy has vibrations or temperature.", "known_errors": "Against 10 measured activation energies of H₂'s reaction with dangling bonds and of the H's loss, with zero-point terms, HSE06 was 0.35 eV off on average (16% of their size). That missed our marks, but beat predicting no change between like cases. The others' mean misses were: HISS 0.36 eV (17%), r²SCAN 0.39 eV (18%). At the Si and Ge of a channel, its barriers counted from H₂ in the gas were on average 0.33 eV too low (21%), and its energies to free an H atom 0.48 eV too high (18%). Some of the measured barriers count from H₂ dissolved in the oxide, which could move that first error by 0.1 eV (6%) either way. Those are all in Si, SiGe, SiC or SiO₂, and no other material's, passivant's or step's energy was checked. r²SCAN's anharmonic X–H stretches were on average 2.6% from 12 measured ones, some of them on free surfaces. That failed our check, as it did no better between like cases than predicting no change. Against 10 measured levels of dangling bonds at Si and SiC under SiO₂, HSE06 was 0.58 eV off on average (28% of the gap). That failed our check, as it did no better between like cases than predicting no change. On Si its +1/0 levels were on average 0.31 eV too low (28%), and its 0/−1 levels 0.13 eV too high (12%). On SiC those of a C adatom over a second-layer C, which may not be the measured centre, were 2.01 eV too high (62%). Against 46 measured levels of main-group defects in bulk crystals, placed in the middle of such stacks' channels, HSE06 gave a value for 43, and was 0.13 eV off on average (7% of the gap). That missed our marks, but beat predicting no change between like cases. Against 24 measured levels of transition metals placed likewise, HSE06 was 0.18 eV off on average (13% of the gap). That passed our check. Against 9 measured levels in insulators, which are less surely assigned, HSE06 gave a value for 7, and was 0.54 eV off on average (8% of the insulator's calculated gap), mostly too low. That missed our marks, but beat predicting no change between like cases. Against 36 measured valence offsets at insulators, HSE06 was 0.73 eV off on average (36% of their size), mostly too low. That missed our marks, but beat predicting no change between like cases. HSE06's isotropic hyperfine couplings were a median of 22% from 9 measured ones. That missed our marks, but beat predicting no change between like cases. A 4×4 k-mesh moved r²SCAN's formation energies of seven defects by up to 0.03 eV (about 1%) in a stack on Si that is 12 Å wide, and a Si vacancy's by 0.18 eV (about 5%) in one of 11 Å. The search for forms had one round unless the method says two, and it can miss a lower one, above all in a glass. After one round, a harder search put some charge over 0.1 eV lower in r²SCAN in 18 of 70 random defects, by 0.55 eV on average (19% of those formation energies) and up to 1.3. After two, a third round did so in 8 of 50 others, by 0.47 eV on average (23% of those formation energies) and up to 1.0. A state with fewer than two unpaired electrons had our DFT code's light search for lower electronic states, and its standard one lowered none of 180 such states. In 139 defects, VASP's r²SCAN levels on the same structures differed by 0.02 eV on average (0.8% of the first layer's HSE06 gap). In 73 cases drawn at random, a wider search from another seed found a passivated form over 0.1 eV lower in r²SCAN for 21, by up to 3.44 eV (74% of its binding energy). In 69 cases, VASP's r²SCAN binding energy on the same structures differed by 0.03 eV on average (0.5%).", "notes": ["The passivated site is the clean stack's own, which was built round this H.", "In each charge the search preferred forms in which the passivant stays as a cap on that atom. One with other bonds can be lower.", "The lone interstitial: In HSE06's charge +1 it brings the new bonds Si57–H232 and Si65–H232. In HSE06's charge −1 it brings the new bond Si65–H232.", "Bare: At a level outside the gap of Si₀.₇₅Ge₀.₂₅, one of the two charges would in time give its carrier to those bands. It stays at the defect here, since this thin cell's gap is wider or its own atoms hold it.", "With the passivant: No other charge was run, as no form had an orbital at the defect that could take one in that range. This cell can't show a shallow level."], "conventions": "Edges, levels and orbitals count from each functional's own valence edge of Si₀.₇₅Ge₀.₂₅, where that layer comes nearest to the bare defect, though a lone interstitial inside that layer counts from the edge at its own place. A built-in field makes that edge vary with depth, which moves any energy that changes the charge. A binding energy is what it takes to remove the passivant, and a reaction energy is negative where passivation gives energy off. An energy at an edge or at mid-gap has the Fermi level there in Si₀.₇₅Ge₀.₂₅, and each defect in its lowest held charge. Atoms keep their numbers in the clean stack, added ones follow those, and z runs across the layers. Each near atom is at its periodic image nearest the defect, so a bond may cross the cell's edge. An IAO charge is an atom's charge in our DFT code's intrinsic atomic orbitals.", "band_edges_eV": {"HSE06": {"Si₀.₇₅Ge₀.₂₅": {"valence": 0.0, "conduction": 0.9}, "amorphous SiO₂": {"valence": -3.81, "conduction": 3.66}}, "HISS": {"Si₀.₇₅Ge₀.₂₅": {"valence": 0.0, "conduction": 1.16}, "amorphous SiO₂": {"valence": -4.32, "conduction": 4.23}}, "TASK": {"Si₀.₇₅Ge₀.₂₅": {"valence": 0.0, "conduction": 0.82}, "amorphous SiO₂": {"valence": -3.56, "conduction": 4.94}}, "r²SCAN": {"Si₀.₇₅Ge₀.₂₅": {"valence": 0.0, "conduction": 0.55}, "amorphous SiO₂": {"valence": -3.21, "conduction": 3.16}}, "G₀W₀ from HSE06, in the bulk crystal, on HSE06's scale, with no like correction to the defect's levels": {"known_error": "G₀W₀'s edges aren't shown to be better than the hybrids'. It has no vertex terms or vibrations, its gap of Si is 1.41 eV, or 26% over the 1.12 measured at room temperature, and a start from r²SCAN made seven crystals' gaps 6 to 15% narrower.", "Si₀.₇₅Ge₀.₂₅": {"valence": -0.55, "conduction": 0.61}}}, "binding_energy_eV": {"against a free H atom": {"with both in charge 0": {"HSE06": 3.43, "HISS": 3.49, "r²SCAN": 3.44}, "at the valence edge": {"HSE06": 3.43, "HISS": 3.49, "r²SCAN": 3.44}, "at mid-gap": {"HSE06": 3.43, "HISS": 3.49, "r²SCAN": 3.44}, "at the conduction edge": {"HSE06": 3.18, "HISS": 3.3, "r²SCAN": 3.3}}, "against interstitial H, as found at one place 9.5 Å into the Si₀.₇₅Ge₀.₂₅": {"at the valence edge, where HSE06 gives that the charge +1": {"HSE06": 2.27, "r²SCAN": 2.38}, "at mid-gap, where HSE06 gives that the charge +1": {"HSE06": 2.72, "r²SCAN": 2.65}, "at the conduction edge, where HSE06 gives that the charge −1": {"HSE06": 2.08, "r²SCAN": 2.24}}}, "reaction_energy_at_mid-gap_eV": {"exchanging atoms with H₂ molecules": {"HSE06": -1.17, "HISS": -1.23, "r²SCAN": -1.11}}, "effect on the gap of Si₀.₇₅Ge₀.₂₅": {"bare, it has a deep level in the gap; with the passivant, it is neutral across the gap": ["HSE06", "HISS", "r²SCAN"]}, "lowest_held_charges_as_the_Fermi_level_rises_through_that_gap": {"bare": {"HSE06": ["0", "−1"], "HISS": ["0", "−1"], "TASK": ["0", "−1"], "r²SCAN": ["0", "−1"]}, "passivated": {"HSE06": ["0"], "HISS": ["0"], "r²SCAN": ["0"]}}, "charge_transition_levels_eV": {"bare": {"+1/0": {"HSE06": -0.16, "HISS": -0.1, "TASK": -0.45, "r²SCAN": -0.32}, "0/−1": {"HSE06": 0.64, "HISS": 0.97, "TASK": 0.39, "r²SCAN": 0.41}}, "passivated": "No deep level was found."}, "agreement_of_the_functionals": {"spread_of_the_binding_energy_at_mid-gap": "0.06 eV, or 2% of HSE06's binding energy", "all_give_the_reaction_with_the_elements_one_sign": true, "all_give_one_effect_on_the_gap": true}, "bare_at_mid-gap_in_HSE06": [{"charge": "0", "net_spin_moment_mu_B": 1, "atoms": [{"atom": "Si110", "bonds_angstrom": {"Si120": 2.324, "Si111": 2.335, "Si99": 2.339}, "bond_angles_degrees": [110.1, 111.2, 112.5], "iao_charge": -0.1, "iao_charge_in_the_clean_stack": 0.02}], "largest_move_of_a_host_atom_angstrom": {"within 5 Å": 0.07, "beyond": 0.01}, "hirshfeld_spins": {"Si110": 0.57}, "hyperfine_couplings_MHz": [{"atom": "Si110", "isotope": "Si-29", "isotropic": -248.7, "principal_values": [-385.0, -181.1, -180.0]}, {"atom": "Si98", "isotope": "Si-29", "isotropic": -34.4, "principal_values": [-44.4, -30.1, -28.7]}, {"atom": "Si102", "isotope": "Si-29", "isotropic": -27.4, "principal_values": [-37.2, -23.0, -21.8]}, {"atom": "Si111", "isotope": "Si-29", "isotropic": 8.2, "principal_values": [0.9, 11.2, 12.7]}], "localised_orbitals": [{"eV": 1.01, "spin": "down", "filling": 0.0, "share_on_the_near_atoms": 0.74, "largest_shares": {"Si110": 0.4}}], "included_correction_for_periodic_images_eV": 0.0}], "passivated_in_HSE06": [{"charge": "0", "net_spin_moment_mu_B": 0, "atoms": [{"atom": "Si110", "bonds_angstrom": {"H121": 1.492, "Si120": 2.34, "Si111": 2.349, "Si99": 2.362}, "bond_angles_degrees": [107.3, 108.6, 109.5, 110.2, 110.3, 110.8], "iao_charge": 0.02, "iao_charge_in_the_clean_stack": 0.02}, {"atom": "H121", "bonds_angstrom": {"Si110": 1.492}, "iao_charge": -0.07, "iao_charge_in_the_clean_stack": -0.07}], "distances_across_the_defect_angstrom": {"Si110–H121": 1.49}, "largest_move_of_a_host_atom_angstrom": {"within 5 Å": 0.0, "beyond": 0.0}, "included_correction_for_periodic_images_eV": 0.0, "near_atoms_angstrom": {"Si110": [0.46, 0.0, -0.59], "H121": [-0.46, 0.0, 0.59], "Si99": [-0.88, -0.01, -2.53], "Si120": [1.79, 1.93, -0.57], "Si111": [1.79, -1.93, -0.58], "O179": [2.74, 1.92, 0.79], "O186": [-2.61, 2.17, 0.7], "O170": [2.77, -2.0, 0.74], "O227": [-0.53, -3.44, 0.96], "O197": [-2.8, -2.13, 0.83], "Si115": [0.34, -3.75, -0.41], "O223": [-0.58, -0.07, 3.8], "O182": [-1.16, 2.34, 2.89], "Si157": [-1.74, 3.16, 1.64], "Si154": [-1.89, -3.07, 1.79], "O222": [-1.7, -2.26, 3.16], "Si136": [-0.31, 1.51, 3.95], "Si98": [3.08, 1.91, -2.53], "Si102": [3.1, -1.9, -2.54]}}], "hydrogen's_vibrations_in_r²SCAN": {"charge": "0", "stretches_with_only_that_bond's_atoms_moving_per_cm": [{"bond": "Si110–H121", "length_angstrom": 1.494, "with_H": {"harmonic": 2153, "anharmonic_fundamental": 2084}, "with_D": {"harmonic": 1549, "anharmonic_fundamental": 1513}}], "harmonic_modes_of_its_H_with_all_other_atoms_held_per_cm": [591, 620, 2119], "their_zero_point_energy_eV": {"H": 0.206, "D": 0.146}}, "run_times": ["r²SCAN relaxation in our DFT code, 36 runs (230 to 232 atoms): 51 to 749 s each on 16 vCPUs (AMD EPYC, AMD EPYC 9755, Intel Xeon, Intel Xeon 6975P-C, Intel Xeon Platinum 8259CL).", "search of the defect's forms with the learned potential PET-MAD, 4 runs (230 to 232 atoms): 161 to 269 s each on 16 vCPUs (AMD EPYC, Intel Xeon).", "r²SCAN single point with a search for lower states in our DFT code, 10 runs (230 to 232 atoms): 135 to 342 s each on 16 vCPUs (AMD EPYC, Intel Xeon, Intel Xeon 6975P-C).", "r²SCAN rough single points on the proposed forms in our DFT code, 10 runs (230 to 232 atoms): 33 to 131 s each on 16 vCPUs (AMD EPYC, AMD EPYC 9755, Intel Xeon, Intel Xeon 6975P-C).", "HSE06 relaxation in our DFT code, 7 runs (231 to 232 atoms): 227 to 903 s each on 16 vCPUs (AMD EPYC, AMD EPYC 9R45, Intel Xeon).", "HSE06 single point with a search for lower states in our DFT code, 4 runs (230 to 231 atoms): 30 to 44 s each on one H200.", "HSE06 relaxation in our DFT code, 3 runs (230 atoms): 17 to 22 s each on one H200.", "HISS single point with a search for lower states in our DFT code, 4 runs (230 to 231 atoms): 48 to 68 s each on one H200.", "TASK single point with a search for lower states in our DFT code, 4 runs (230 to 231 atoms): 124 to 371 s each on 16 vCPUs (AMD EPYC, Intel Xeon).", "relaxations with a learned potential, and not DFT, 7 runs (231 to 232 atoms): 5 to 12 s each on one shared H100.", "HSE06 single point with a search for lower states in our DFT code, 4 runs (231 to 232 atoms): 608 to 1,211 s each on 32 vCPUs (AMD EPYC, AMD EPYC 9755, Intel Xeon).", "HISS single point with a search for lower states in our DFT code (231 atoms): 750 s on 32 vCPUs (Intel Xeon).", "r²SCAN displacements of hydrogen in our DFT code (231 atoms): 749 s on 16 vCPUs (AMD EPYC 9755)."]}